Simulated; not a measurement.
{"formula": "MnAl2I6Cl2", "space_group": "C2/m", "property": "relaxed structure and formation energy", "method": {"name": "r²SCAN+U+rVV10 (U = 1.7 eV on Mn)", "program": "our DFT code", "known_error": "On oxides and halides with a U in our tests, it missed measured formation enthalpies by 0.03 eV per atom and volumes by 2% on average. Its competing phases and elements may have used any of our builds. Put on one zero, their energies agreed within 0.13 meV per atom in nine of ten, but about one magnetic run in fifty ended in another state."}, "notes": ["The values with spin–orbit coupling rest on a further run, with no atom moved and the spins started along c. All the others leave it out. In our tests on six compounds, our DFT code and VASP differed by 0.01 eV per atom on average in the coupling's effect on the formation energy.", "The hull is built from a list of measured and predicted phases of these elements, in the same method. Most of those were relaxed by a learned potential and then loosely by DFT, which in a few left the potential's cell as it was.", "The energies of the metals with a U, and of O₂, F₂ and Cl₂, each have a shift that is fitted to measured formation enthalpies.", "A label such as I1 counts that element's sites, in the structure's order.", "Our list of phases has no other structure of this formula, so none was compared.", "Its gap is called direct or indirect in the zone of the magnetic cell, which is twice as large as the crystal's primitive cell and folds its bands.", "In our tests on five chlorides and bromides, the gap in r²SCAN with a U was up to 1.5 eV too narrow.", "r²SCAN+U+rVV10 can choose the wrong magnetic order, or give one to a crystal that really has none."], "caution": "Some of these results are doubtful; see the notes after them.", "values": {"formation_energy_eV_per_atom": -1.002, "energy_above_hull_meV_per_atom": 18, "band_gap_eV": 3.33, "gap_is_direct": false, "least_direct_gap_eV": 3.36, "density_g_per_cm3": 3.89, "volume_Å3_per_atom": 36.52, "magnetic_order": "antiferromagnetic", "kind_of_order_is_decided_in_this_method": false, "net_moment_μB_per_formula_unit": 0.0, "formation_energy_with_spin_orbit_eV_per_atom": -0.988, "band_gap_with_spin_orbit_eV": 3.24, "dimensions_of_bonding": 1, "is_polar": false, "nearest_neighbours_Å": {"Al–Cl": 2.18, "Al–I": 2.49, "Mn–Cl": 2.66}, "neighbours": {"Mn": "2 Cl at 2.66 Å and 4 I at 2.89 Å [MnCl₂I₄ octahedron, angles 86 to 94°]", "Al": "1 Cl at 2.18 Å and 3 I (1 at 2.49 and 2 at 2.57 Å) [AlClI₃ tetrahedron, angles 103 to 112°]", "I1": "1 Al at 2.49 Å", "I2": "1 Al at 2.57 Å and 1 Mn at 2.89 Å (Al–I–Mn 84°)", "Cl": "1 Al at 2.18 Å and 1 Mn at 2.66 Å (Al–Cl–Mn 134°)"}, "shortest_distances_of_other_pairs_Å": {"Mn–Al": 3.66}, "lowest_mixture_of_other_formulas": [{"formula": "MnAl2I8", "space_group": "C2/m", "share_of_atoms": 0.667, "formation_energy_eV_per_atom": -0.769, "structure_is_from": "OQMD"}, {"formula": "AlCl3", "space_group": "C2/m", "share_of_atoms": 0.242, "formation_energy_eV_per_atom": -1.772, "structure_is_from": "the Materials Project"}, {"formula": "MnI2", "space_group": "P-3m1", "share_of_atoms": 0.091, "formation_energy_eV_per_atom": -0.848, "structure_is_from": "the Materials Project"}], "energy_above_that_mixture_meV_per_atom": 18}, "structure": {"cell": {"a": 12.982, "b": 9.846, "c": 6.328, "beta": 96.54}, "sites": [["Mn", "2a", 0, 0, 0], ["Al", "4i", 0.1957, 0, 0.6266], ["I", "4i", 0.3863, 0, 0.7344], ["I", "8j", 0.1053, 0.2047, 0.7761], ["Cl", "4i", 0.1684, 0, 0.2807]], "relaxed_in": "r²SCAN+U+rVV10 (U = 1.7 eV on Mn)", "before_relaxation": {"source": "a calculated one from the Open Quantum Materials Database", "space_group": "C2/m", "cell": {"a": 13.138, "b": 10.795, "c": 6.421, "beta": 96.17}, "sites": [["Mn", "2a", 0, 0, 0], ["Al", "4i", 0.1948, 0, 0.629], ["I", "4i", 0.3826, 0, 0.7492], ["I", "8j", 0.1008, 0.186, 0.7786], ["Cl", "4i", 0.1706, 0, 0.2877]]}}, "notes_on_the_results": {"notes": ["DFT reaches this structure both by itself and after a learned potential has taken the relaxation's first steps. No distortion of lower symmetry was looked for, except any that an order of spins or orbitals brings, so the crystal may be unstable against one.", "The lowest orders that were compared lie within 1 meV per magnetic atom of each other, so in this method the crystal would order only below about 10 K, if at all, unless other pairs of spins couple more strongly.", "Through its 4 I and 2 Cl, Mn shares edges with 2 Al, and corners with 2 Al. Through its 3 I and 1 Cl, Al shares an edge with 1 Mn, and a corner with 1 Mn.", "The strongest bonds, judged by their lengths, form chains, and the shortest contact between those is I–I at 4.05 Å.", "The formation energy is relative to Mn's fitted energy, fcc Al, solid I₂ and Cl₂'s fitted energy.", "The magnetic order is undecided, since the lowest states are too close to rank with confidence.", "The gap depends on the order: in r²SCAN+U+rVV10 and on the same k-points, another state, with a net moment of 5.0 μB per formula unit, has a gap that is 0.07 eV narrower.", "Occupations of the d shells' natural orbitals, out of 1 for each spin, with U = 1.7 eV on Mn: Mn, majority 1.00 × 5 and minority 0.12, 0.08, 0.02 × 3."]}, "run_times": {"relaxation_and_ground_state": ["The learned potential PET-OMat, first guess at the structure, which DFT may not use (11 atoms): 9 s on 4 vCPUs (AMD EPYC).", "Our DFT code, r²SCAN+U+rVV10 single point, 6 runs (spin-polarised): from 19 s (11 atoms, 18 k-points, light settings) to 33 s (22 atoms, 8 k-points, light settings) on 4 vCPUs (Intel Xeon), summing to 2.4 min.", "Our DFT code, r²SCAN+U+rVV10 single point, 9 runs (spin-polarised, light settings): from 5 s (22 atoms, 9 k-points) to 21 s (22 atoms, 24 k-points) on 16 vCPUs, summing to 1.8 min.", "Our DFT code, r²SCAN+U+rVV10 relaxation, 7 runs (spin-polarised): from 6 s (11 atoms, 18 k-points, 2 steps) to 28 s (11 atoms, 96 k-points, 2 steps) on 16 vCPUs, summing to 2.0 min.", "Our DFT code, r²SCAN+U+rVV10 single point with band energies, 3 runs (22 atoms, spin-polarised): from 9 s (8 k-points, bands at 9 k-points) to 74 s (48 k-points, bands at 46 k-points) on 16 vCPUs, summing to 1.9 min.", "Our DFT code, r²SCAN+U+rVV10+SOC single point with band energies (22 atoms, 8 k-points, bands at 9 k-points): 31 s on 16 vCPUs (AMD EPYC).", "Together these used 1.8 vCPU-hours."]}}